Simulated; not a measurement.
{"formula": "NdAu3Al7", "space_group": "R-3c", "property": "surface energy and work function", "of": {"face": "(0 0 0 1)", "termination": "half a plane of Nd, with 3 Al at 0.62 Å beneath it as cut"}, "method": {"name": "r²SCAN on a slab", "program": "our DFT code", "known_error": "In our r²SCAN tests, work functions were 0.2 eV too low on average and up to 0.7 (37 faces of 16 crystals), and five elements' mean surface energies within 21% of measurement; compounds' are untested."}, "notes": ["The surface stress is rough: in our test on one face of a metal, it went from 0.8 to 1.9 N/m with the mesh and the thickness.", "The cut leaves half of one plane on each side, and a face that ends in a whole plane can have very different values.", "The cut breaks 15.8 Al–Al (2.88 to 2.90 Å), 10.5 Au–Al (2.58 Å), 10.5 Nd–Al (3.31 to 3.39 Å) and 5.3 Nd–Au (3.26 Å) bonds per nm², for the two new faces together.", "The slab is bare and stoichiometric. A learned potential (PET-OMat) chose its cut and starting positions, from which r²SCAN relaxed it. A reconstruction may have been missed, and no other thickness was tried.", "The values leave out spin–orbit coupling.", "The remaining notes are on the crystal's structure and ground state.", "Nd is calculated as trivalent, with its 4f electrons held in the core, so their moment and levels are left out. Its PAW file is pslibrary's, regenerated with an added f projector that was set by agreement with VASP.", "The ground state's values with spin–orbit coupling are our DFT code's without it, plus the changes that VASP finds in r²SCAN, since our DFT code can't add it with our PAW files that hold 4f electrons in the core."], "values": {"surface_energy_J_per_m2": 1.64, "work_function_eV": 3.87, "tensile_surface_stress_averaged_over_directions_N_per_m": 1.2, "outer_atoms_move_out_from_slab_middle_A": {"Nd": -0.09}}, "structure": {"cell": {"a": 8.111, "c": 21.089}, "sites": [["Nd", "6b", 0, 0, 0], ["Au", "18e", 0.3225, 0, 0.25], ["Al", "6a", 0, 0, 0.25], ["Al", "36f", 0.0099, 0.2041, 0.1371]], "relaxed_in": "r²SCAN", "starting_structure": "a measured one from the Crystallography Open Database", "slab": {"atoms": 88, "thickness_A": 14.1, "surface_cell": {"a": 8.11, "b": 14.05, "gamma": 90.0}}}, "ground_state": {"method": "r²SCAN", "program": "our DFT code", "energy_above_hull_meV_per_atom": 14, "magnetic_order_without_4f_moments": "none"}, "notes_on_the_results": {"notes": ["Another cut of this face gives 1.6 J/m², as the mean of its two sides.", "Another cut of this face gives 1.61 J/m², as the mean of its two sides."]}, "run_times": {"this_property": ["The learned potential PET-OMat, first guess at the structure, which DFT may not use (22 atoms): 8 s on 4 vCPUs (AMD EPYC).", "The learned potential PET-OMat, screening and relaxations of candidate slabs, 4 runs (at most 112 atoms): from 1.7 min (1 face) to 6.4 min (14 faces) on 16 vCPUs (AMD EPYC), summing to 13 min.", "Our DFT code, r²SCAN relaxation in a fixed cell, 8 runs (cell with vacuum): from 37 s (44 atoms, 25 k-points, 6 steps) to 6.2 min (88 atoms, 15 k-points, 10 steps) on 16 vCPUs (AMD EPYC), summing to 22 min.", "Our DFT code, r²SCAN single point, 14 runs: from 34 s (22 atoms, 490 k-points) to 4.5 min (88 atoms, 28 k-points, cell with vacuum) on 16 vCPUs (AMD EPYC), summing to 28 min.", "Together these used 17 vCPU-hours.", "These runs were for 8 cuts of its faces together."]}}